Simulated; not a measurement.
{"formula": "NaScPuCl6", "space_group": "P-31c", "property": "magnetic ground state among collinear orders", "method": {"name": "r²SCAN+rVV10", "program": "dft", "known_error": "On compounds of Ce, Yb and the actinides in our tests, it told rightly whether a magnet has a net moment or is an antiferromagnet in 29 of 41, and gave moments to 30 of 43 that have no magnetic order."}, "notes": ["The moments are spins alone, and a site's is that within a sphere whose radius is about 0.4 of its atom's shortest bond.", "The values with spin–orbit coupling rest on a further run, with no atom moved and the spins started along c. All the others leave it out. A small change in an actinide's spin doesn't show that the coupling matters little.", "A partly filled 5f shell has several states in r²SCAN, and a calculation can end in one that is up to 0.1 eV per atom above the lowest, with another gap and another ranking of the magnetic orders.", "The moments on plutonium are the spins alone, without the orbital moment, which opposes the spin and is usually as large or larger. The real moments on plutonium, and their order, may be quite different, or they may vanish. With five 5f electrons plutonium's real moment is about 1 μB at most, and with six it is zero, so a larger spin here doesn't mean a larger real moment.", "r²SCAN puts the filled 5f levels of plutonium too high and the empty ones too low, so the real gap may be much wider than r²SCAN's, as it was by 1.5 to 2 eV in our tests of three dioxides."], "caution": "Some of these results are doubtful; see the notes after them.", "values": {"magnetic_order": "ferromagnetic", "kind_of_order_is_decided_in_this_method": false, "net_moment_μB_per_formula_unit": 6.0, "magnetisation_T": 0.3, "site_moments_μB": {"Sc": 0.28, "Pu": 5.13}, "with_spin_orbit": {"sizes_of_spin_moments_μB": {"Sc": 0.3, "Pu": 4.93}, "net_spin_moment_μB_per_formula_unit": 5.86}, "without_it_on_the_same_k_points": {"sizes_of_spin_moments_μB": {"Sc": 0.28, "Pu": 5.13}, "net_spin_moment_μB_per_formula_unit": 6.0}, "list_of_orders_from_another_structure_or_filling": [{"order": "parallel spins", "energy_meV_per_magnetic_atom": 0}, {"order": "spins opposed in none of the Pu–Pu pairs at 6.81 Å and half at 7.09 Å", "energy_meV_per_magnetic_atom": 0.4}, {"order": "spins opposed in none of the Pu–Pu pairs at 6.81 Å and all at 7.09 Å", "energy_meV_per_magnetic_atom": 0.7}, {"order": "spins opposed in 2/3 of the Pu–Pu pairs at 6.81 Å and 1/3 at 7.09 Å", "energy_meV_per_magnetic_atom": 7.2}]}, "structure": {"cell": {"a": 6.767, "c": 11.946}, "sites": [["Na", "2b", 0, 0, 0], ["Sc", "2c", "1/3", "2/3", 0.25], ["Pu", "2d", "2/3", "1/3", 0.25], ["Cl", "12i", 0.0302, 0.3606, 0.1271]], "relaxed_in": "r²SCAN+rVV10", "starting_structure": "a calculated one from the Alexandria database"}, "ground_state": {"method": "r²SCAN+rVV10", "program": "dft", "energy_above_hull_meV_per_atom": 40}, "notes_on_the_results": {"notes": ["By their coarse meshes of k-points, the list's energies can be several meV off.", "The runs in the list of orders had another structure, spin state or filling of the orbitals than the ground state, so their energies don't measure the coupling of its spins.", "The magnetic order is undecided, since the lowest states are too close to rank with confidence. One of them has opposed spins and no net moment, and the values are for another.", "This is the lowest state found from six collinear starts. The list's distances and energies, per Pu, are from rougher runs with fewer k-points, on the structure to which parallel spins first relaxed. With the two compared states relaxed and with the full k-points, the best other state (spins opposed in none of the pairs at 6.81 Å and all at 7.09 Å) lies 0.5 meV per Pu higher. The list leaves out further states, from +7.3 up.", "Parallel spins gain 36 meV per Pu by a distortion that changes the crystal's symmetry, to which an opposed order led, and the comparison allows for that. Much of that gain may come from another filling of the f orbitals, and not from the atoms' moves.", "A distortion to a lower symmetry strains the crystal by up to 1.7% and shifts atoms by up to 0.08 Å, which is averaged out in the structure that is given. Before that averaging, Pu has 6 Cl (2 at 2.77, 2 at 2.79 and 2 at 2.82 Å)."]}}